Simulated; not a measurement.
{"formula": "Ti4W2Al3C3", "space_group": "C2/c", "property": "electric field gradients and quadrupole couplings", "method": {"name": "r²SCAN", "program": "dft", "known_error": "In our tests on 74 crystals, 83 quadrupole couplings of various elements lay typically 10% from the measured ones, and within 25% four times in five, though small ones can be far off."}, "notes": ["The gradients are for atoms at rest. Vzz is the tensor's principal value of largest size. A coupling is the size of eQVzz/h, for the isotope's tabulated quadrupole moment Q (Stone, IAEA, INDC(NDS)-0833, 2021). A site's number counts its element's sites in the structure's order.", "Spin–orbit coupling is left out, which can move the gradients at and beside W. In our tests it moved some heavy elements' by next to nothing, and Bi's in Bi₂Se₃ by over half.", "We haven't compared a gradient at W with measurement, so the known error doesn't cover it."], "caution": "Some of these results are doubtful; see the notes after them.", "structure": {"cell": {"a": 9.039, "b": 5.225, "c": 13.96, "beta": 102.51}, "sites": [["Ti", "8f", 0.1126, 0.0808, 0.089], ["Ti", "8f", 0.2191, 0.0858, 0.411], ["W", "8f", 0.0578, 0.4141, 0.9163], ["Al", "4e", 0, 0.8975, 0.25], ["Al", "8f", 0.1572, 0.4267, 0.2493], ["C", "4c", 0.25, 0.25, 0], ["C", "8f", 0.0838, 0.2486, 0.5]], "relaxed_in": "r²SCAN", "starting_structure": "a calculated one from the Open Quantum Materials Database"}, "values": {"sites": {"Ti1": {"Vzz_1e21_V_per_m2": 1.76, "asymmetry": 0.56, "isotope": "49Ti", "quadrupole_coupling_size_MHz": 10.5, "highest_NQR_line_MHz": 2.17}, "Ti2": {"Vzz_1e21_V_per_m2": 1.77, "asymmetry": 0.44, "isotope": "49Ti", "quadrupole_coupling_size_MHz": 10.5, "highest_NQR_line_MHz": 2.21}, "W": {"Vzz_1e21_V_per_m2": 5.55, "asymmetry": 0.42}, "Al1": {"Vzz_1e21_V_per_m2": -3.97, "asymmetry": 0.3, "Vzz_axis": "at 36° to its shortest bond (to W)", "isotope": "27Al", "quadrupole_coupling_size_MHz": 14.1, "highest_NQR_line_MHz": 4.15}, "Al2": {"Vzz_1e21_V_per_m2": -3.95, "asymmetry": 0.27, "Vzz_axis": "at 35° to its shortest bond (to W)", "isotope": "27Al", "quadrupole_coupling_size_MHz": 14.0, "highest_NQR_line_MHz": 4.14}, "C1": {"Vzz_1e21_V_per_m2": -0.6, "asymmetry": 0.74}, "C2": {"Vzz_1e21_V_per_m2": 0.31, "asymmetry": 0.54}}}, "ground_state": {"method": "r²SCAN", "program": "dft", "energy_above_hull_meV_per_atom": 12, "magnetic_order": "none"}, "notes_on_the_results": {"notes": ["By Löwdin's projections, Al1's p orbital along the axis of Vzz holds 1.01 electrons, and the two across it 0.70 each on average; Al2's p orbital along the axis of Vzz holds 1.01 electrons, and the two across it 0.70 each on average. These counts move charge from anions to cations, so they compare only between sites with like neighbours, and to about 0.03 electron. In our tests such counts followed large changes of a gradient, but not always those of about 10%.", "At Ti1, Ti2, W, C1 and C2, a coarser mesh of k-points may change the gradient by up to a quarter, or by 0.04 × 10²¹ V/m² where it is small."]}, "run_times": {"this_property": ["r²SCAN single point with electric field gradients, 2 runs (24 atoms): 18 s (300 k-points) and 32 s (576 k-points) on 16 vCPUs (AMD EPYC).", "r²SCAN single point (24 atoms, 300 k-points): 36 s on 16 vCPUs (Intel Xeon).", "Together these used 23 vCPU-minutes."]}}